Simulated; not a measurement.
{"formula": "CaIrAsO6", "space_group": "P-31c", "property": "electric field gradients and quadrupole couplings", "method": {"name": "r²SCAN", "program": "dft", "known_error": "These runs use the DFT code's usual PAW data, as the ground state did."}, "notes": ["The gradients are for atoms at rest. Vzz is the tensor's principal value of largest size. A coupling is the size of eQVzz/h, for the isotope's tabulated quadrupole moment Q (Stone, IAEA, INDC(NDS)-0833, 2021).", "Spin–orbit coupling is left out, which can move the gradients at and beside Ir. In our tests it moved some heavy elements' by next to nothing, and Bi's in Bi₂Se₃ by over half.", "The gradients are those of the magnetic state, whose order, uneven filling of the orbitals or slight distortion can give a site a gradient or an asymmetry that the structure's symmetry forbids. Where it makes a site's atoms differ, the largest is given. An NQR line leaves out the hyperfine field of that order, which would split it.", "The gradient at Ir depends on how its open d shell is filled, which spin–orbit coupling, left out here, can change. In our tests on four salts of Fe with nearly degenerate d orbitals, the splittings were mostly 1.6 to 3 times too large.", "The remaining notes are on the crystal's structure and ground state.", "With spin–orbit coupling a gap in r²SCAN is usually too narrow, so it needn't be nearer the real one than the gap without.", "The magnetic orders were compared without spin–orbit coupling, which is strong on Ir, and can change which is lowest.", "r²SCAN can choose the wrong magnetic order, or give one to a crystal that really has none."], "caution": "Some of these results are doubtful; see the notes after them.", "structure": {"cell": {"a": 5.041, "c": 10.016}, "sites": [["Ca", "2b", 0, 0, 0], ["Ir", "2c", "1/3", "2/3", 0.25], ["As", "2d", "2/3", "1/3", 0.25], ["O", "12i", 0.017, 0.3803, 0.6464]], "relaxed_in": "r²SCAN", "starting_structure": "a calculated one from the Alexandria database"}, "values": {"sites": {"Ca": {"Vzz_1e21_V_per_m2": -1.51, "asymmetry": 0.0, "isotope": "43Ca", "quadrupole_coupling_size_MHz": 1.49, "highest_NQR_line_MHz": 0.32}, "Ir": {"Vzz_1e21_V_per_m2": -22.6, "asymmetry": 0.0, "Vzz_axis": "along c", "isotope": "191Ir", "quadrupole_coupling_size_MHz": 446, "highest_NQR_line_MHz": 223}, "As": {"Vzz_1e21_V_per_m2": 2.84, "asymmetry": 0.0, "isotope": "75As", "quadrupole_coupling_size_MHz": 21.3, "highest_NQR_line_MHz": 10.7}, "O": {"Vzz_1e21_V_per_m2": -8.96, "asymmetry": 0.86, "isotope": "17O", "quadrupole_coupling_size_MHz": 5.54, "highest_NQR_line_MHz": 1.5}}}, "ground_state": {"method": "r²SCAN", "program": "dft", "energy_above_hull_meV_per_atom": 50, "magnetic_order": "antiferromagnetic", "kind_of_order_is_decided_in_this_method": false}, "notes_on_the_results": {"notes": ["By Löwdin's projections in the DFT code, Ir's d orbitals hold 6.75 electrons, and dxy + dx²−y² − (dxz + dyz)/2 − dz² is −0.40, with z along the axis of Vzz. These counts move charge from anions to cations, so they compare only between sites with like neighbours, and to about 0.03 electron. A positive imbalance makes Vzz more positive, but uneven p orbitals, which aren't counted, often outweigh it.", "The gradient at Ir is less sure than the known error says.", "Where the asymmetry is near 1, Vzz's sign and axis say little.", "The remaining notes are on the crystal's structure and ground state.", "The magnetic order is undecided, since the lowest states are too close to rank with confidence.", "Without a U, the gap in r²SCAN of a compound with moments on an open d shell can be several times too narrow.", "By the formula's charges, its Ir has four 5d electrons, and in an octahedron spin–orbit coupling usually leaves such an ion with no moment (J = 0). So the real crystal may well have no moments on Ir, and no order of them. In our tests K₂OsBr₆ and Ba₂YIrO₆ kept their moments even with the coupling, though both are really non-magnetic (Warzanowski et al., doi:10.1103/PhysRevB.108.125120, 2023; and Hammerath et al., arXiv:1707.06027, 2017)."]}, "run_times": {"this_property": ["r²SCAN single point with electric field gradients (18 atoms, 256 k-points, spin-polarised): 2.9 min on 4 vCPUs (Intel Xeon).", "r²SCAN single point (18 atoms, 256 k-points, spin-polarised): 29 s on 16 vCPUs (AMD EPYC).", "Together these used 19 vCPU-minutes."]}}